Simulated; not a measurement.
{"formula": "Cu6OF11", "space_group": "P1", "property": "Bader charges", "method": {"name": "r²SCAN, with Bader's analysis of the density", "program": "our DFT code", "known_error": "In our tests on over 100 crystals, our DFT code's and VASP's mean charges of an element differed by 0.01 e in the median, and by about 0.3 e at most, in perchlorates, where our DFT code's match a calculation with all the electrons."}, "notes": ["Sites are numbered by element in the order of the structure's list, and are given only where an element's atoms differ by 0.05 e or more.", "A Bader charge is not an oxidation state: in a salt it's usually smaller, and in an alloy it also counts how the atoms share the space.", "Our own script averages the atoms' charges, and gives any maximum of the density on a bond between two like atoms of a non-metal or metalloid to those atoms.", "The remaining notes are on the crystal's structure and ground state.", "r²SCAN can choose the wrong magnetic order, or give one to a crystal that really has none."], "caution": "The crystal's structure or ground state is in some doubt; see the notes after the results.", "structure": {"cell": {"a": 5.613, "b": 5.909, "c": 7.024, "alpha": 74.38, "beta": 72.2, "gamma": 66.95}, "sites": [["Cu", "1a", 0, 0, 0], ["Cu", "1a", 0.0078, 0.0143, 0.4876], ["Cu", "1a", 0.3151, 0.3839, 0.1505], ["Cu", "1a", 0.3309, 0.3501, 0.6534], ["Cu", "1a", 0.6752, 0.6735, 0.8266], ["Cu", "1a", 0.6922, 0.685, 0.3167], ["O", "1a", 0.0283, 0.6718, 0.1655], ["F", "1a", 0.0814, 0.1108, 0.1975], ["F", "1a", 0.2407, 0.2817, 0.4403], ["F", "1a", 0.3267, 0.7383, 0.4722], ["F", "1a", 0.3576, 0.9561, 0.8422], ["F", "1a", 0.4062, 0.4445, 0.8596], ["F", "1a", 0.5976, 0.5962, 0.1123], ["F", "1a", 0.631, 0.096, 0.135], ["F", "1a", 0.692, 0.295, 0.5039], ["F", "1a", 0.7617, 0.7626, 0.5412], ["F", "1a", 0.9238, 0.9267, 0.7806], ["F", "1a", 0.9769, 0.3708, 0.8176]], "relaxed_in": "r²SCAN", "starting_structure": "a calculated one from the Materials Project"}, "values": {"mean_charges_e": {"Cu": 1.45, "O": -0.94, "F": -0.7}, "charges_of_unlike_sites_e": {"Cu1": 1.58, "Cu2": 1.43, "Cu3": 1.41, "Cu4": 1.43, "Cu5": 1.43, "Cu6": 1.39}, "mean_basin_volumes_Å3": {"Cu": 8.9, "O": 12.5, "F": 12.3}}, "ground_state": {"method": "r²SCAN", "program": "our DFT code", "energy_above_hull_meV_per_atom": 38, "magnetic_order": "ferrimagnetic", "kind_of_order_is_decided_in_this_method": false}, "notes_on_the_results": {"notes": ["The remaining notes are on the crystal's structure and ground state.", "The magnetic order is undecided, since the lowest states are too close to rank with confidence.", "Without a U, the gap in r²SCAN of a compound with moments on an open d shell can be several times too narrow."]}, "run_times": {"this_property": ["Our DFT code, r²SCAN single point with Bader charges (18 atoms, 224 k-points, spin-polarised): 3.2 min on 16 vCPUs (Intel Xeon)."]}}